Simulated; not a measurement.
{"formula": "IrPt4", "space_group": "R-3m", "property": "optical response and colour of a metal", "method": {"name": "r²SCAN", "program": "dft", "known_error": "In our tests on 21 metals, its reflectance near 633 nm missed the measured one by 4 percentage points in the median, but by 19 to 28 in copper, TiN and AuAl₂, and in an earlier test by 38 in VN."}, "notes": ["The spectrum is that of independent particles, without local fields or spin–orbit coupling. The free electrons' damping isn't calculated, but taken as 0.1 eV. The transitions between bands are smeared by 0.1 eV, and their lifetimes, which would smooth peaks and dips, are left out.", "A reflectance is a flat surface's at normal incidence, and the colour is that of its mirror reflection in daylight. They and ε are means over polarisations. The film is free-standing and has that mean ε, and the sunlight is AM1.5G. The sphere is far smaller than the wavelength, and a value for a range is a mean over photon energy.", "The lowest plasmon is taken as the first energy at which ε₁ rises through zero with an ε₂ under 2, or under 5 if that zero is sharp."], "values": {"unscreened_plasma_energy_of_free_electrons_eV": 7.06, "least_unscreened_plasma_energy_over_polarisations_eV": 5.99, "polarisation_of_plasmon_and_onset": "across c", "lowest_plasmon_eV": null, "interband_onset_eV": null, "reflectance_percent": {"450 nm": 74, "550 nm": 77, "633 nm": 79, "650 nm": 79}, "permittivity_at_633_nm": {"ε1": -26, "ε2": 24}, "interband_ε2": {"0.5 eV": 234, "0.75 eV": 95, "1 eV": 55, "1.25 eV": 37, "1.5 eV": 30, "2 eV": 23, "3 eV": 11, "5 eV": 4.6}, "plasmonic_quality_−ε1/ε2_at_633_nm": 1.1, "colour_CIELAB": {"L*": 91, "a*": 0, "b*": 3, "C*": 3}, "sunlight_absorbed_by_an_opaque_piece_percent": 18, "daylight_through_a_10_nm_film_percent": 15, "width_of_hyperbolic_range_eV": 0.0, "absorption_of_a_small_sphere_in_water_um2_per_um3": {"400 to 700 nm": 9.6, "700 to 1350 nm": 1.6}, "mean_interband_ε2_from_800_to_2500_nm": 74}, "structure": {"cell": {"a": 2.778, "c": 33.837}, "sites": [["Ir", "3a", 0, 0, 0], ["Pt", "6c", 0, 0, 0.2007], ["Pt", "6c", 0, 0, 0.3982]], "relaxed_in": "r²SCAN", "starting_structure": "a calculated one from the Alexandria database"}, "ground_state": {"method": "r²SCAN", "program": "dft", "energy_above_hull_meV_per_atom": 32, "magnetic_order": "none"}, "notes_on_the_results": {"notes": ["The free electrons' plasma energy is 7.06 eV (7.5 across c and 6.0 along c). The plasmon is given for light polarised across c, where the crystal conducts best. That polarisation's ε₁ first rises through zero at 6.56 eV, but with an ε₂ of 3.0 that is too damped to count as a plasmon. With such a loss a zero counts only if its width is under a fifth of its energy, and this one's width is 1.95 eV. That polarisation has no plasmon up to 24 eV.", "For light polarised across c, the ε₂ of the transitions between bands is already over 1 at 0.3 eV, the lowest energy that is looked at, so no onset is given.", "At 633 nm, depending on the polarisation, it reflects 78% across c and 80% along c, a contrast of 2 points.", "The absorption of a small sphere of it in water has no strong, clear peak between 0.5 and 5 eV, but rises to 113 μm² per μm³ by 5 eV. The sphere's plasmon needs ε₁ near −3.5 and a small ε₂."]}, "run_times": {"this_property": ["r²SCAN single point with independent-particle optics (5 atoms, 1,024 k-points, 97 bands, k·p interpolation between the k-points): 79 s on 4 vCPUs (AMD EPYC)."]}}